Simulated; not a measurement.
{"formula": "Sr5Al2Sb6", "space_group": "Pnma", "property": "point defect", "of": {"defect": "N on Sb's site", "site": ["Sb", "8d", 0.1731, 0.5557, 0.1703]}, "method": {"name": "HSE06 supercell at one k-point, with the atoms held where r²SCAN+rVV10 left them after a search in PBEsol, and corrected for its size", "program": "VASP 6.6.1, with our DFT code for the band gap and the permittivities, and pydefect 0.10.1 for the correction"}, "notes": ["An electron that might trap itself beside it wasn't sought. Only the nearest neighbours are listed, so longer bonds may be left out.", "The remaining notes are on the crystal's structure and ground state.", "Without spin–orbit coupling, a narrow gap in r²SCAN+rVV10 of a compound of Sb, Te, Hg or Tl can be too wide as well as too narrow."], "caution": "Some of these results are doubtful; see the notes after them.", "values": {"host_band_gap_eV": 1.29, "stable_charges": [0], "transition_levels": []}, "structure": {"cell": {"a": 12.142, "b": 10.366, "c": 13.404}, "sites": [["Sr", "4c", 0.1618, 0.25, 0.1862], ["Sr", "8d", 0.0804, 0.0257, 0.763], ["Sr", "8d", 0.1688, 0.0212, 0.4648], ["Al", "4c", 0.3114, 0.25, 0.799], ["Al", "4c", 0.4216, 0.25, 0.5665], ["Sb", "4c", 0.1491, 0.25, 0.9359], ["Sb", "4c", 0.3549, 0.25, 0.3779], ["Sb", "4c", 0.4542, 0.25, 0.1213], ["Sb", "4c", 0.5018, 0.25, 0.9095], ["Sb", "8d", 0.1731, 0.5557, 0.1703]], "relaxed_in": "r²SCAN+rVV10", "starting_structure": "a calculated one from the Materials Project"}, "ground_state": {"method": "r²SCAN+rVV10", "program": "our DFT code", "energy_above_hull_meV_per_atom": 0, "magnetic_order": "none"}, "notes_on_the_results": {"notes": ["Charges from +2 to −2 were calculated, in a supercell of 52 atoms whose images lie 10.4 Å apart. There, at one mean-value k-point, away from Γ, VASP relaxed 20 defect structures with PBEsol, and then, with r²SCAN+rVV10, the best at each charge that the defect held. A relaxation stops, often at its first step in the second functional, once it is predicted to gain under 4 meV more in the first or 8 meV in the second, and that gain is counted. One that runs out of steps may have up to 50 meV left. The size correction (after Kumagai and Oba) uses a static permittivity of 16 to 21 by axis. Of three sites it is on the one that is lowest at a charge of 0, by 1.18 and 1.71 eV in PBEsol. Its other charges were started only there, and on another site its levels may differ. Of the five sites that Sb has, only three were calculated.", "VASP then ran HSE06 on three of the defect's structures and on the perfect cell, with the atoms held. Those are the states that were stable in r²SCAN or might become so, and the hybrid hasn't tested any other charge. The valence-band top is the perfect cell's highest level, moved by r²SCAN's step from its k-point to the true top, and the gap of 1.3 eV is HSE06's by our DFT code. These values leave out spin–orbit coupling, which narrows the ground state's gap by 0.07 eV.", "The defect is neutral at every Fermi level, with no level found in the gap. No positive state was found to be stable in the gap. No negative state was found to be stable in the gap (though the crossing (0/−1) lies only 0.12 eV inside the conduction band).", "Counting from the valence-band top, the study from r²SCAN+rVV10's energies, in the same gap, has no level in the gap.", "At a charge of 0, it has 2 Al at 1.86 Å and 1 Sr at 2.55 Å, where Sb had 2 Al at 2.66 to 2.70 Å and 2 Sr at 3.18 to 3.22 Å (of which 1 Sr is now 3.53 Å away), and lies 0.8 Å off the site.", "Another form of this crystal is 2 meV per atom lower, so this one may be unstable to a distortion that this supercell can't hold."], "on_the_method": {"known_error": "This sort of defect wasn't checked systematically, but donors' levels deeper than 0.1 eV were 0.3 eV from measured ones on average, and anion vacancies' 0.5 eV."}}, "run_times": {"this_property": ["Our DFT code, r²SCAN single point, 2 runs (52 atoms): 15 s (8 k-points) and 30 s (24 k-points) on 16 vCPUs (AMD EPYC).", "Our DFT code, r²SCAN single point with band energies, 4 runs (52 atoms): from 29 s (3×3×3 k-mesh, bands at 4 k-points) to 73 s (8 k-points, bands at 43 k-points) on 16 vCPUs (AMD EPYC), summing to 3.2 min.", "Our DFT code, HSE06 single point with band energies (52 atoms, 4 k-points, bands at 2 k-points): 38 min on 32 vCPUs (AMD EPYC).", "Our DFT code, r²SCAN DFPT Γ-point phonons, permittivity and Born charges with their ground state (52 atoms, 3×3×3 k-mesh, further k-points of its own for the field's response): 17 min on 16 vCPUs (AMD EPYC).", "pydefect, finite-size charge corrections, 20 runs: 2 to 3 s each on 4 vCPUs (AMD EPYC), summing to 52 s.", "Its runs, timed or not, include those on the perfect crystal, and the semilocal search for the defect's structures."]}}